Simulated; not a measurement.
{"formula": "La2Al3Ge", "space_group": "P-6m2", "property": "plasma frequency and Fermi velocity", "method": {"name": "r²SCAN", "program": "The DFT code and BoltzTraP2 26.3.1", "known_error": "In our tests on 28 metals, its plasma frequencies missed the measured ones by 13% in the median and were mostly too high, most of all in the magnets Fe and FeSn, at 1.7 and 2.6 times the measured."}, "notes": ["BoltzTraP2 interpolated the bands from 135 irreducible k-points. The sums over the Fermi surface are at 300 K, without spin–orbit coupling. The plasma frequency is Drude's, unscreened. All electrons are taken to have one mean free path λ, which isn't calculated. Correlations that make electrons heavier are left out."], "caution": "The crystal's structure or ground state is in some doubt; see the notes after the results.", "structure": {"cell": {"a": 4.37, "c": 8.949}, "sites": [["La", "2g", 0, 0, 0.2505], ["Al", "1c", "1/3", "2/3", 0], ["Al", "1d", "1/3", "2/3", 0.5], ["Al", "1e", "2/3", "1/3", 0], ["Ge", "1f", "2/3", "1/3", 0.5]], "relaxed_in": "r²SCAN", "starting_structure": "a calculated one from the Materials Project"}, "values": {"plasma_frequency_eV": 3.73, "rms_fermi_velocity_1e5_m_per_s": 5.65, "resistivity_times_mean_free_path_1e-16_ohm_m2": 20.8, "lowest_plasma_frequency_eV": 3.2, "highest_plasma_frequency_eV": 3.97, "resistivity_times_mean_free_path_along_best_axis_1e-16_ohm_m2": 18.7, "resistivity_times_mean_free_path_along_worst_axis_1e-16_ohm_m2": 26.7}, "ground_state": {"method": "r²SCAN", "program": "dft", "energy_above_hull_meV_per_atom": 21, "magnetic_order": "none"}, "notes_on_the_results": {"notes": ["The plasma frequency is 3.97 eV in the ab plane and 3.20 along c, with a root mean square of 3.73. On their own k-mesh, these sums have 0.41 states per eV and atom at the Fermi level.", "The resistivity times λ is 18.7 × 10⁻¹⁶ Ω m² in the ab plane and 26.7 along c, with a harmonic mean of 20.8.", "The remaining notes are on the crystal's structure and ground state.", "Another structure of this formula, one built by analogy with a form of Pr₂Al₃Ge, in space group Pmm2, lies 19 meV per atom below the crystal."]}, "run_times": {"this_property": ["r²SCAN single point with band energies, 2 runs (6 atoms, 405 k-points): 15 s (bands at 135 k-points) and 17 s (bands at 64 k-points) on 4 vCPUs (AMD EPYC).", "r²SCAN single point with band energies (6 atoms, 405 k-points, bands at 320 k-points): 10 s on 16 vCPUs (AMD EPYC).", "BoltzTraP2, band interpolation and Boltzmann transport, 2 runs (6 atoms, 6 bands): 4 s (64 irreducible k-points) and 5 s (135 irreducible k-points) on 4 vCPUs (Intel Xeon).", "Together these used 5.4 vCPU-minutes."]}}